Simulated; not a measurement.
{"formula": "CaFeIrP2", "space_group": "I-4m2", "property": "magnetic ordering temperature, exchange couplings and magnons", "method": {"name": "r²SCAN linear response, with a classical Monte Carlo", "program": "The DFT code and UppASD 6.0.2"}, "notes": ["The spins are turned slightly, with all the electrons free to relax, and the energy is mapped on E = −Σ J e·e over pairs of unit vectors, so a positive J favours parallel spins.", "The model leaves out anisotropy, which can hold a collinear order against a small gain.", "The Curie–Weiss temperature is much rougher than an ordering temperature, and can have the wrong sign where couplings compete.", "A coupling's neighbours are the number of such pairs that an atom of its first site has, on average.", "The values leave out spin–orbit coupling.", "The remaining notes are on the crystal's structure and ground state.", "r²SCAN puts the magnetic metals Cr, Fe and Co too low in energy beside many of their compounds, so one that has been made can seem unstable, most of all where that element is among its competing phases.", "r²SCAN can give a metal moments that are too large, or that the real one lacks, and can choose the wrong order."], "caution": "Some of these results are doubtful; see the notes after them.", "structure": {"cell": {"a": 4.014, "c": 9.74}, "sites": [["Ca", "2a", 0, 0, 0], ["Fe", "2c", 0, 0.5, 0.25], ["Ir", "2d", 0, 0.5, 0.75], ["P", "4e", 0, 0, 0.3695]], "relaxed_in": "r²SCAN", "starting_structure": "a calculated one from the Alexandria database"}, "values": {"neel_temperature_K": null, "mean_field_temperature_K": null, "curie_weiss_temperature_K": -513, "model_keeps_the_order": false, "magnon_bandwidth_meV": null, "mean_spins_with_what_they_induce_μB": {"Fe": 1.87}, "chief_couplings": [{"pair": "Fe–Fe", "distance_Å": 4.01, "neighbours": 4, "spins": "opposed", "J_meV": -30.2}, {"pair": "Fe–Fe", "distance_Å": 5.64, "neighbours": 4, "spins": "opposed", "J_meV": -0.7}, {"pair": "Fe–Fe", "distance_Å": 5.64, "neighbours": 4, "spins": "parallel", "J_meV": -0.2}, {"pair": "Fe–Fe", "distance_Å": 5.68, "neighbours": 2, "spins": "parallel", "J_meV": 5.8}, {"pair": "Fe–Fe", "distance_Å": 5.68, "neighbours": 2, "spins": "parallel", "J_meV": 0.2}, {"pair": "Fe–Fe", "distance_Å": 9.74, "neighbours": 2, "spins": "parallel", "J_meV": -2.5}]}, "ground_state": {"method": "r²SCAN", "program": "dft", "energy_above_hull_meV_per_atom": 81, "magnetic_order": "antiferromagnetic"}, "notes_on_the_results": {"notes": ["The state that began with all its spins parallel has lost its moments, and lies 33 meV per spin above this order in r²SCAN, which is far less than parallel spins do in the model. So its spins don't follow the model, and none of these values can be relied on.", "In this calculation it is a metal.", "All of one atom's couplings add up to: Fe +139 meV. In such a sum each counts as positive where it favours this order. The model fades them out between 12 and 24 Å, and each sum is of the faded ones, though the chief couplings are given whole. Pairs that the crystal's symmetry relates have different couplings in this order, which no Heisenberg model on a rigid lattice would give. The couplings are therefore averaged for all but the magnons, and then add up to: Fe +127 meV. In the model, parallel spins lie 130 meV per spin above this order, with the structure held.", "Cooled in UppASD, the model ends in a spiral or canted state, 3.9 meV per spin below this order. That gain is 5.8% of the cooled state's energy. In that state the Fe–Fe pairs at 9.74 Å that are parallel in this order have a mean cosine of −1.00, and the Fe–Fe pairs at 13.24 Å that are opposed in this order have a mean cosine of +1.00.", "In a classical Monte Carlo (UppASD) the cooled state orders at 309 K, against 521 K in mean field. Since that state isn't the collinear order that was calculated, neither of its temperatures is given as a value. Couplings from small turns may not hold so far from the calculated order, so they suggest only that turning some spins would lower it.", "The response is on a k-mesh of 675 points, with a smearing of 0.1 eV.", "A metal's distant couplings converge slowly. In our test on 142 metals of up to 16 atoms, by the force theorem, a k-mesh 1.5 times as fine, with the couplings faded out by 36 Å, changed the mean-field temperature by a median 1%. It changed those stiffnesses and magnon speeds that we would give as values by a median 3%, and one in ten by over 14%, and it reversed the order's stability against small turns in 9 of the metals."]}, "run_times": {"this_property": ["r²SCAN single point (10 atoms, 90 k-points, spin-polarised, light settings): 13 s on 4 vCPUs (Intel Xeon).", "r²SCAN single point with exchange couplings (10 atoms, 675 k-points, spin-polarised): 4.3 min on 16 vCPUs (Intel Xeon).", "UppASD, classical Heisenberg Monte Carlo temperature scan with the model's ground state and spin waves (2 spins and 744 couplings per cell, supercells of some thousands of spins): 8.1 min on 2 vCPUs (AMD EPYC).", "Together these used 86 vCPU-minutes."]}}